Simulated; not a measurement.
{"property": "formation energy and charge levels of a defect in a 2D semiconductor or insulator", "host": "monolayer WS₂ (2H)", "formula": "WS2", "defect": "As on a site of W", "symbol": "As_W", "series": ["Atoms on a site of W, in monolayer WS₂, with what is put in changing", "Monolayers with As on the site of a cation, with the host changing"], "method": "Plane-wave PAW DFT in our DFT code, on a free-standing monolayer that repeats only in its plane, with no symmetry and no vibrations. r²SCAN+rVV10 made 71 rough relaxations in a cell of 48 sites at one k-point, from different sites, remade bonds, random moves and net spins, and from the lowest neutral shapes among 120 relaxations in the learned potential PET-MAD and in another. r²SCAN+rVV10 relaxed the lowest few at each charge in the main cell of 108 sites at Γ, and HSE06, which has no dispersion here, relaxed the lowest few of those, and each charge's shape at the next. r²SCAN+rVV10 also tried HSE06's lowest. rev-vdW-DF2 relaxed only r²SCAN+rVV10's lowest, or failing that HSE06's. Each of these three functionals has its own lattice, which is held. Forces were brought under 0.025 eV/Å. The charges from −2 to +2 were tried. The screened hybrid is a single point on HSE06's structure. It is r²SCAN with a share of exact exchange that follows the sheet's calculated screening, from 7% at short range to 100% at long range. Spin–orbit coupling is only in the values that name it, which are single points with any moment along the normal. Each listed charge's lowest state in the main cell was tested by our DFT code's search for lower electronic states. A charged cell is corrected to a lone defect by our own form of the dielectric-slab correction (after Komsa and others, Phys. Rev. X 4, 031044), with r²SCAN+rVV10's static polarisabilities and the far atoms' potentials.", "lab_check_and_known_error": "This kind missed its lab check for levels, sites and ionisation energies, and passed it for the type of doping. The levels were measured by tunnelling in Mo and W dichalcogenides on substrates, while these sheets are free, and are themselves uncertain by 0.1 to 0.35 eV. With spin–orbit shifts added, HSE06's one-electron levels missed 21 measured depths by 0.30 eV on average (14% of the gap, against a mark of 10%), mostly by being shallower, and ordered 87% of clearly different pairs rightly. Its charge transition levels missed 12 by 0.29 eV (15%), the screened hybrid's by 0.27 (14%), and both ordered only 55% rightly. HSE06 had the measured type of doping in 24 of 26 cases, and the site, shape or spin in 10 of 14, some of them measured on thicker crystals, and two hosts' ionisation energies missed by 3% on average. Before doubtful measurements were set aside those were 25 of 29, 10 of 15 and, for three hosts, 6%. No formation energy was checked against a measurement. In r²SCAN+rVV10, and mostly in Mo and W dichalcogenides, a cell about twice as large moved formation energies and levels by 0.02 eV on average (under 1% of the mean energy or gap), though a shallow carrier's can move by 0.2. In that functional VASP repeated 49 formation energies to 0.02 eV on average (0.7% of their mean size), and 99 levels to under 0.01 eV (0.3% of the gap). In 59 cases from across this kind, a search with three times the starts found an HSE06 state that was over 0.1 eV lower (4% of a typical gap) at 10 of 195 charges, by up to 0.85 eV, though at none in a Mo or W dichalcogenide.", "definitions": "A defect counts as named while its guests stay near their sites and no other atom leaves its own by most of a bond. Other defects of the same atoms, such as swaps, weren't searched in full. Charge transition levels are thermodynamic, between the lowest shapes and spins found at each charge, and include the weakly screened energy of charging a sheet in vacuum. Of the band gaps, only the screened hybrid's and G₀W₀'s have that energy too, so a level just beyond another method's edge (a negative depth) can be inside a free sheet's gap. The screened hybrid's depths can be a few tenths of an eV too large, as its gap is mostly wider than G₀W₀'s and lacks spin–orbit coupling. A substrate or a dielectric would narrow the gap, and make donors and acceptors shallower. A carrier spreads over the cell if its mean weight on the outer half of the atoms is over 60% of that on all. A charge that is only such a carrier isn't counted, and a method that doesn't hold a charge has no value for its levels. A defect that is positive at mid-gap acts as a donor, and one that is negative as an acceptor, while a neutral one may still be a deep trap. There two charges are given where a level lies within 0.1 eV, and a neutral defect's spread carrier counts as given up. The screening length is 2π times the in-plane polarisability. One-electron levels are Kohn–Sham eigenvalues above that method's valence band, aligned by the far atoms with no charge correction. They're among the ten bands on either side of the last filled one, less those that spread over the cell. Without spin or spin–orbit coupling each holds two electrons. HSE06's solid reservoirs have r²SCAN+rVV10's cells, which are scaled to its own minimum unless they hold layers, chains or molecules. In a limit that is rich in one of the host's elements, the monolayer sets the other's, and no further compound is considered. A method in which the monolayer is unstable against its elements has no such limits. Heights count from the bent sheet, and nearest atoms are in Å from the defect's middle, with z along the normal. Moments are Hirshfeld's. A small v is a vacancy.", "notes": ["In r²SCAN+rVV10 the level to the charge +2 lies well inside the valence band, and isn't listed."], "host_values": {"lattice_constants_Å": {"HSE06": [3.159], "r²SCAN+rVV10": [3.17], "rev-vdW-DF2": [3.173]}, "bonds_in_HSE06_Å": {"W–S": [2.4]}, "band_gap_eV": {"HSE06": 2.36, "screened hybrid": 2.93, "r²SCAN+rVV10": 1.97, "rev-vdW-DF2": 1.86, "r²SCAN+rVV10 with spin–orbit coupling": 1.71, "G₀W₀ from r²SCAN, on HSE06's structure": 2.7}, "valence_band_from_the_vacuum_eV": {"HSE06": -6.11, "screened hybrid": -6.43, "r²SCAN+rVV10": -5.95, "rev-vdW-DF2": -5.93, "r²SCAN+rVV10 with spin–orbit coupling": -5.72}, "static_screening_length_in_r²SCAN+rVV10_Å": 37.7, "formation_energy_eV_per_formula_unit": {"HSE06": -2.74, "r²SCAN+rVV10": -2.55, "rev-vdW-DF2": -2.49}}, "formation_energy_when_neutral_eV": {"from solid As (R-3m) and bcc W": {"HSE06": 6.0, "r²SCAN+rVV10": 5.63, "rev-vdW-DF2": 5.38}, "on the two limits": "They are lower bounds, since a guest's own compounds with the host's elements may form first, which can raise them by several eV.", "W-rich, with As from solid As (R-3m)": {"HSE06": 6.0, "r²SCAN+rVV10": 5.63, "rev-vdW-DF2": 5.38}, "S-rich, with As from solid As (R-3m)": {"HSE06": 3.26, "r²SCAN+rVV10": 3.08, "rev-vdW-DF2": 2.89}}, "charge_with_the_Fermi_level_at_mid_gap": {"HSE06": "0 or -1", "screened hybrid": "0 or -1", "r²SCAN+rVV10": "0 or -1", "rev-vdW-DF2": "0 or -1"}, "charges_stable_within_the_gap": {"HSE06": [1, 0, -1], "screened hybrid": [1, 0, -1]}, "charge_transition_levels": [{"transition": "(+1/0)", "from_the_vacuum_eV": {"HSE06": -5.95, "screened hybrid": -5.95, "r²SCAN+rVV10": -5.91, "rev-vdW-DF2": -5.94, "r²SCAN+rVV10 with spin–orbit coupling": -5.84}, "above_the_valence_band_eV": {"HSE06": 0.17, "screened hybrid": 0.48, "r²SCAN+rVV10": 0.04, "rev-vdW-DF2": -0.01, "r²SCAN+rVV10 with spin–orbit coupling": -0.12}, "below_the_conduction_band_eV": {"HSE06": 2.2, "screened hybrid": 2.45, "r²SCAN+rVV10": 1.94, "rev-vdW-DF2": 1.87, "r²SCAN+rVV10 with spin–orbit coupling": 1.83}}, {"transition": "(0/-1)", "from_the_vacuum_eV": {"HSE06": -4.88, "screened hybrid": -4.88, "r²SCAN+rVV10": -4.89, "rev-vdW-DF2": -4.99, "r²SCAN+rVV10 with spin–orbit coupling": -4.86}, "above_the_valence_band_eV": {"HSE06": 1.24, "screened hybrid": 1.55, "r²SCAN+rVV10": 1.06, "rev-vdW-DF2": 0.94, "r²SCAN+rVV10 with spin–orbit coupling": 0.86}, "below_the_conduction_band_eV": {"HSE06": 1.12, "screened hybrid": 1.38, "r²SCAN+rVV10": 0.91, "rev-vdW-DF2": 0.92, "r²SCAN+rVV10 with spin–orbit coupling": 0.85}}, {"transition": "(-1/-2)", "from_the_vacuum_eV": {"HSE06": -3.45, "screened hybrid": -3.47, "r²SCAN+rVV10": -3.45, "rev-vdW-DF2": -3.55, "r²SCAN+rVV10 with spin–orbit coupling": -3.45}, "above_the_valence_band_eV": {"HSE06": 2.66, "screened hybrid": 2.96, "r²SCAN+rVV10": 2.5, "rev-vdW-DF2": 2.38, "r²SCAN+rVV10 with spin–orbit coupling": 2.27}, "below_the_conduction_band_eV": {"HSE06": -0.3, "screened hybrid": -0.03, "r²SCAN+rVV10": -0.53, "rev-vdW-DF2": -0.51, "r²SCAN+rVV10 with spin–orbit coupling": -0.56}}], "agreement_of_the_methods": "HSE06, r²SCAN+rVV10 and rev-vdW-DF2 agree on the sign of the formation energy from the elements, and span 0.62 eV, or 10% of the largest. HSE06, screened hybrid, r²SCAN+rVV10 and rev-vdW-DF2 agree on its charge at mid-gap, though a level lies close to there. From the vacuum, the 4 functionals' (+1/0) levels span 0.04 eV, or 2% of HSE06's gap. From the vacuum, the 4 functionals' (0/-1) levels span 0.11 eV, or 5% of HSE06's gap. From the vacuum, the 4 functionals' (-1/-2) levels span 0.10 eV, or 4% of HSE06's gap.", "states": [{"charge": 1, "method": "HSE06", "net_spin_μB": 0, "structure": "One As lies 0.44 Å sideways from a site of W, with 4 S at 2.39 Å and 4 W at 2.85 (×2) and 3.30 (×2) Å. From it, that site's other neighbours are 2 S at 2.86 Å.", "Bader_charges_e": ["As +0.79"], "one_electron_levels_in_the_gap_eV": {"HSE06": ["0.73: empty, 65% on W, 33% on S", "1.45: empty, 56% on S, 39% on W, 5% on As", "2.22: empty, 75% on W, 24% on S"], "r²SCAN+rVV10 with spin–orbit coupling": ["0.29 (×2): empty", "0.87 (×2): empty", "1.59 (×2): empty"]}, "charge_correction_eV": 0.76, "nearest_atoms": ["As 0.00 0.00 0.00", "S 1.74 -0.52 1.56", "S 1.74 -0.52 -1.56", "S -1.74 -0.51 1.56", "S -1.74 -0.51 -1.56", "S 0.00 2.42 1.53", "S 0.00 2.42 -1.53", "W 1.60 -2.36 0.00", "W -1.60 -2.36 0.00", "W -1.56 3.31 0.00", "W 1.56 3.32 0.00", "W 3.28 0.36 0.00", "W -3.29 0.36 0.00", "S 0.00 -3.24 1.57", "S 0.00 -3.24 -1.57"], "next_states_found": [{"higher_by_eV": {"HSE06": 0.07}, "net_spin_μB": 2, "structure": "One As lies on a site of W, with 6 S at 2.45 Å and 6 W at 3.27 Å."}, {"higher_by_eV": {"HSE06": 0.12}, "net_spin_μB": 0, "structure": "One As lies 0.05 Å sideways from a site of W, with 6 S at 2.43 (×2) and 2.47 (×4) Å and 6 W at 3.21 (×2), 3.25 (×2) and 3.31 (×2) Å. Its moments are opposed (a broken-symmetry state), so this isn't a true gap between multiplets."}]}, {"charge": 0, "method": "HSE06", "net_spin_μB": 1, "structure": "One As lies 0.42 Å sideways from a site of W, with 4 S at 2.39 Å and 4 W at 2.87 (×2) and 3.29 (×2) Å. From it, that site's other neighbours are 2 S at 2.80 Å.", "largest_moments_μB": ["W 0.25", "W 0.25", "W 0.17", "W 0.17"], "Bader_charges_e": ["As +0.84"], "one_electron_levels_in_the_gap_eV": {"HSE06": ["0.11: up, filled, 56% on W, 40% on S", "0.36: up, filled, 66% on W, 33% on S", "1.43: up, empty, 61% on S, 33% on W, 6% on As", "0.12: down, filled, 53% on W, 43% on S", "1.07: down, empty, 64% on W, 34% on S", "1.69: down, empty, 53% on S, 42% on W"], "r²SCAN+rVV10 with spin–orbit coupling": ["0.22: filled", "0.52: empty", "0.90: empty", "1.06: empty"]}, "nearest_atoms": ["As 0.00 0.00 0.00", "S 1.73 -0.54 1.56", "S 1.73 -0.53 -1.56", "S -1.74 -0.53 1.56", "S -1.74 -0.53 -1.56", "S 0.00 2.36 1.52", "S 0.00 2.36 -1.52", "W 1.61 -2.38 0.00", "W -1.61 -2.38 0.00", "W 1.56 3.26 0.00", "W -1.57 3.26 0.00", "W 3.27 0.36 0.00", "W -3.28 0.36 0.00", "S 0.00 -3.25 1.56", "S 0.00 -3.25 -1.56"]}, {"charge": -1, "method": "HSE06", "net_spin_μB": 0, "structure": "One As lies 0.38 Å sideways from a site of W, with 4 S at 2.39 Å and 4 W at 2.91 (×2) and 3.29 (×2) Å. From it, that site's other neighbours are 2 S at 2.72 Å.", "Bader_charges_e": ["As +0.91"], "one_electron_levels_in_the_gap_eV": {"HSE06": ["0.31: filled, 50% on W, 45% on S, 5% on As", "0.67: filled, 65% on W, 33% on S", "1.67: empty, 58% on S, 36% on W, 6% on As"], "r²SCAN+rVV10 with spin–orbit coupling": ["0.04 (×2): filled", "0.46 (×2): filled", "1.12 (×2): empty"]}, "charge_correction_eV": 0.78, "nearest_atoms": ["As 0.00 0.00 0.00", "S 1.35 -1.21 1.55", "S 1.35 -1.21 -1.55", "S -0.37 1.78 1.55", "S -0.37 1.78 -1.55", "S -1.97 -1.14 1.50", "S -1.97 -1.14 -1.50", "W 2.90 -0.20 0.00", "W 1.28 2.62 0.00", "W -3.55 -0.23 0.00", "W -1.98 -2.96 0.00", "W -1.95 2.65 0.00", "W 1.32 -3.01 0.00", "S 2.83 1.64 1.56", "S 2.83 1.64 -1.55"], "next_states_found": [{"higher_by_eV": {"HSE06": 0.4}, "net_spin_μB": 2, "structure": "One As lies 0.38 Å sideways from a site of W, with 4 S at 2.42 Å and 4 W at 2.90 (×2) and 3.27 (×2) Å. From it, that site's other neighbours are 2 S at 2.80 Å."}]}, {"charge": -2, "method": "HSE06", "net_spin_μB": 1, "structure": "One As lies 0.31 Å sideways from a site of W, with 4 S at 2.42 Å and 4 W at 2.96 (×2) and 3.26 (×2) Å. From it, that site's other neighbours are 2 S at 2.69 Å.", "largest_moments_μB": ["W 0.20", "W 0.19", "S 0.10", "S 0.10", "S 0.07", "S 0.07", "S 0.07"], "Bader_charges_e": ["As +0.94"], "one_electron_levels_in_the_gap_eV": {"HSE06": ["0.09: up, filled, 53% on W, 38% on S, 9% on As", "0.49: up, filled, 50% on W, 45% on S, 5% on As", "0.70: up, filled, 63% on W, 35% on S", "1.32: up, filled, 59% on S, 35% on W, 6% on As", "0.17: down, filled, 53% on W, 38% on S, 9% on As", "0.64: down, filled, 50% on S, 44% on W, 5% on As", "0.92: down, filled, 63% on W, 34% on S", "1.94: down, empty, 57% on S, 37% on W, 5% on As"], "r²SCAN+rVV10 with spin–orbit coupling": ["0.22: filled", "0.34: filled", "0.55: filled", "0.70: filled", "1.09: filled", "1.38: empty"]}, "charge_correction_eV": 3.18, "nearest_atoms": ["As 0.00 0.00 0.00", "S -0.29 1.81 1.58", "S -0.29 1.80 -1.58", "S 1.42 -1.15 1.58", "S 1.42 -1.15 -1.58", "S -1.92 -1.11 1.53", "S -1.92 -1.11 -1.53", "W 2.95 -0.17 0.00", "W 1.33 2.64 0.00", "W -3.49 -0.18 0.00", "W -1.90 -2.93 0.00", "W 1.37 -2.96 0.00", "W -1.88 2.67 0.00", "S 2.89 1.67 1.55", "S 2.89 1.67 -1.55"]}], "run_times": ["r²SCAN+rVV10 single point in our DFT code (48 atoms): 13 s on 4 vCPUs (AMD EPYC).", "r²SCAN+rVV10 rough relaxations of the search, up to eight in turn, in our DFT code, 17 runs (48 atoms): 40 to 973 s each on 4 vCPUs (AMD EPYC 9755).", "relaxations with a learned potential, and not DFT (48 atoms): 9 s on one shared H100.", "relaxations with the learned potential PET-MAD, and not DFT (48 atoms): 84 s on 16 vCPUs (Intel Xeon).", "r²SCAN+rVV10 single point in our DFT code, 6 runs (108 atoms): 21 to 114 s each on 16 vCPUs (AMD EPYC, AMD EPYC 9755, Intel Xeon 6975P-C).", "r²SCAN+rVV10 relaxation in our DFT code, 9 runs (108 atoms): 82 to 363 s each on 16 vCPUs (AMD EPYC 9755, Intel Xeon 6975P-C).", "HSE06 single point in our DFT code (108 atoms): 15 s on one H200.", "HSE06 relaxation in our DFT code, 7 runs (108 atoms): 15 to 33 s each on one H100.", "HSE06 search for a lower electronic state in our DFT code, 5 runs (108 atoms): 36 to 45 s each on one H100.", "r²SCAN+rVV10 search for a lower electronic state in our DFT code, 4 runs (108 atoms): 323 to 465 s each on 16 vCPUs (AMD EPYC 9755, Intel Xeon 6975P-C).", "screened hybrid single point in our DFT code (108 atoms): 20 s on one H200.", "screened hybrid single point with a search for a lower electronic state in our DFT code, 4 runs (108 atoms): 34 to 91 s each on one H100.", "rev-vdW-DF2 single point in our DFT code (108 atoms): 19 s on 16 vCPUs (AMD EPYC).", "rev-vdW-DF2 relaxation with a search for a lower electronic state in our DFT code, 4 runs (108 atoms): 88 to 255 s each on 16 vCPUs (AMD EPYC 9755, Intel Xeon 6975P-C).", "r²SCAN+rVV10 spin–orbit single point in our DFT code (108 atoms): 9 s on one H200.", "r²SCAN+rVV10 spin–orbit single point with a search for a lower electronic state in our DFT code, 4 runs (108 atoms): 16 to 35 s each on one H100."]}